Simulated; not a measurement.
{"formula": "Ho2O2(CN2)", "space_group": "P-3m1", "property": "orbital make-up of the electronic states", "method": {"name": "r²SCAN, with Löwdin's projections of the states", "program": "our DFT code", "known_error": "In our tests on 61 crystals, our DFT code and VASP agreed within 0.05 eV on a centre and 1 point on a share nine times in ten, but another choice of orbitals often changes a share by 10 to 60% of itself, and typically moves a centre by 0.1 eV, or by 0.3 for an early metal's d and 0.7 for a metal's p."}, "notes": ["Our DFT code projects the states on free atoms' orbitals, made orthogonal by Löwdin's method, and our own script averages over energy, so counts and shares are approximate.", "A shell's centre is the mean energy of the middle 80% of its filled states, over all its element's atoms, and its marks are the means around their 10% and 90% points. Its count includes its share of the bonds, so a formally empty shell has one too.", "What a shell has below the lowest energy that is counted, as in the 2s bands of N, O and F, is left out, so its count can be short.", "Energies are from the valence-band top, and states are counted down to −12 eV. A shell may have gaps between its marks, so its centre is a mean and needn't be a level. Weight in a distant band can pull a mark far out, and the centre too.", "The shares of the highest filled and the lowest empty state are means over any states that are degenerate with them. Those within 0.3 eV can differ, since a flatter band nearby can outweigh that state.", "The d shell of Ho is wide enough to take in part of the neighbours' states, so its weight in the filled states can be too high.", "The remaining notes are on the crystal's structure and ground state.", "Ho is calculated as trivalent, with its 4f electrons held in the core, so their moment and levels are left out. Its PAW file is pslibrary's, regenerated with an added f projector that was set by agreement with VASP.", "The gap in r²SCAN is usually too narrow, but the 4f levels that are left out, above all Pr's and Tb's, can really lie inside a wide gap, and make the real one narrower still."], "caution": "Some of these results are doubtful; see the notes after them.", "values": {"filled_shells": {"Ho 5d": {"electrons_per_atom": 1.2, "centre_eV": -2.96, "lower_mark_eV": -5.3, "upper_mark_eV": -1.1}, "C 2p": {"electrons_per_atom": 1.9, "centre_eV": -4.57, "lower_mark_eV": -5.1, "upper_mark_eV": -3.7}, "O 2p": {"electrons_per_atom": 4.9, "centre_eV": -2.17, "lower_mark_eV": -3.3, "upper_mark_eV": -0.9}, "N 2p": {"electrons_per_atom": 3.9, "centre_eV": -2.96, "lower_mark_eV": -5.7, "upper_mark_eV": -0.3}}, "shares_within_0.3_eV_of_the_valence_band_top_percent": {"N 2p": 75, "O 2p": 20, "Ho 5d": 3, "the rest": 2}, "shares_within_0.3_eV_of_the_conduction_band_bottom_percent": {"Ho 5d": 32, "O 2p": 4, "N 2p": 1, "the rest": 63}, "shares_of_the_highest_filled_state_percent": {"N 2p": 82, "O 2p": 15, "Ho 5d": 1, "the rest": 2}, "shares_of_the_lowest_empty_state_percent": {"Ho 5d": 26, "O 2p": 5, "the rest": 70}}, "structure": {"cell": {"a": 3.679, "c": 8.131}, "sites": [["Ho", "2d", "1/3", "2/3", 0.3233], ["C", "1a", 0, 0, 0], ["O", "2d", "1/3", "2/3", 0.6026], ["N", "2c", 0, 0, 0.1509]], "relaxed_in": "r²SCAN", "starting_structure": "a calculated one from the Materials Project"}, "ground_state": {"method": "r²SCAN", "program": "our DFT code", "energy_above_hull_meV_per_atom": 0, "magnetic_order_without_4f_moments": "none"}, "notes_on_the_results": {"notes": ["The rest of the states lies in shells that aren't named, such as most elements' outer s, or in no orbital, as between the atoms. At the conduction-band bottom it is so large that the named shells are a poor description. Most metals' empty p shells aren't projected on, so their neighbours' counts and shares take in part of that weight.", "The remaining notes are on the crystal's structure and ground state.", "An estimate puts this formula's other structure higher. It rests on a stored DFT result in VASP's r²SCAN, shifted by a fit to the scale of our DFT code's r²SCAN. Only the shift depends on a structure that a learned potential relaxed."]}, "run_times": {"this_property": ["Our DFT code, r²SCAN single point with density of states (7 atoms, 192 k-points, 2,023-point k-mesh for the density of states): 16 s on 4 vCPUs (AMD EPYC)."]}}